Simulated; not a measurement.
{"formula": "Fe4CoGe2", "space_group": "R-3m", "property": "magnetocrystalline anisotropy and orbital moments", "method": {"name": "r²SCAN with spin–orbit coupling, in the projected form, by second variation, summed by tetrahedra", "program": "dft", "known_error": "On 20 ferromagnetic metals in our tests, given their measured structures and orders, it had the measured easy direction for 16 and the anisotropy constant within a factor of two for 10, but another order can reverse its sign. r²SCAN has no unique form for spins that can tilt. On 60 random magnets with small cells, in the DFT code but with smearing, older PAW data and coarser k-meshes, the spin–orbit part in its multicollinear form, which we trust less, differed from the projected form's by a median of 21%, and had the other sign for 6. In the projected form, second variation came within 10% of self-consistent runs for 56 of the 58 of those that had both."}, "notes": ["The anisotropy is for 0 K, and includes the dipolar energy. We haven't tested the orbital moments against measurements.", "An element's sites are numbered as they come in the structure.", "The remaining notes are on the crystal's structure and ground state.", "r²SCAN puts the magnetic metals Cr, Fe and Co too low in energy beside many of their compounds, so one that has been made can seem unstable, most of all where that element is among its competing phases.", "r²SCAN can give a metal moments that are too large, or that the real one lacks, and can choose the wrong order."], "caution": "Some of these results are doubtful; see the notes after them.", "structure": {"cell": {"a": 4.052, "c": 17.918}, "sites": [["Fe", "6c", 0, 0, 0.1363], ["Fe", "6c", 0, 0, 0.4324], ["Co", "3a", 0, 0, 0], ["Ge", "6c", 0, 0, 0.2768]], "relaxed_in": "r²SCAN", "starting_structure": "a calculated one from the Alexandria database"}, "values": {"anisotropy_constant_MJ_per_m3": -0.18, "anisotropy_energy_meV_per_magnetic_atom": -0.019, "easy_plane_at_right_angles_to": "c", "direction_is_clear_of_the_k_point_error": true, "field_that_turns_it_out_of_the_plane_T": 0.3, "spin_magnetisation_T": 1.52, "orbital_moments_μB": {"spins along c": {"Fe1": 0.049, "Fe2": 0.05, "Co": 0.047}, "spins along a": {"Fe1": 0.048, "Fe2": 0.054, "Co": 0.057}}}, "ground_state": {"method": "r²SCAN", "program": "dft", "energy_above_hull_meV_per_atom": 100, "magnetic_order": "ferromagnetic"}, "notes_on_the_results": {"notes": ["Spin–orbit coupling is added to the collinear state by second variation. In r²SCAN the spin moments within atomic spheres are Fe1 2.75, Fe2 2.46, Co 1.19, Ge −0.05 μB. The magnetic atoms are taken to be those of Fe1, Fe2 and Co.", "The spins lie in the plane at right angles to c. Along c they cost 0.0192 meV per magnetic atom more, so K = −0.181 MJ/m³, to within about 0.023 from the k-points and how they are summed.", "In meV per magnetic atom, the energy along a less that along c is made of −0.0015 from spin–orbit coupling in second variation with smearing, +0.0049 from removing the smearing and −0.0225 from the dipolar fields between the atoms (without a sample's shape). Half the change in each element's spin–orbit energy is Fe +0.0110, Co −0.0072, Ge −0.0054. That splits what two elements cause together equally between them, and would add up to the first part if second order were exact. The shares leave out what removing the smearing adds, so they are at best a rough guide to which element causes the anisotropy.", "Orbital moments are means over a site's atoms, projected on orthogonalised (Löwdin) atomic orbitals, in second variation, and positive where parallel to the atom's spin.", "As a magnet it has no easy axis, and so no magnetic hardness.", "The elements' parts nearly cancel, so second variation may be far off a self-consistent result.", "The dipolar part is summed over the spin density of the run without spin–orbit coupling. It leaves out each atom's field on itself, taking an atom to be all the points that lie nearest to it. With touching spheres as the atoms, it would be −0.0222 meV per magnetic atom, in place of −0.0225.", "In its projected form, r²SCAN sees the spin density only along the direction that is being tested, so a tilt of the spins away from that direction has no exchange field.", "The finest k-mesh has 4,000 points. The directions' energies are summed on it by tetrahedra, which have no smearing but converge more slowly with the k-mesh. The density, the spin and orbital moments and the elements' shares have a Gaussian smearing of 0.1 eV. The PAW data and the cutoff, of 561 eV, are the defaults of the DFT code."]}, "run_times": {"this_property": ["r²SCAN single point (7 atoms, 500 k-points, spin-polarised): 15 s on 4 vCPUs (Intel Xeon).", "NumPy and SciPy, dipolar sum over the spin density: 2 s on 4 vCPUs (Intel Xeon).", "r²SCAN single point with force-theorem magnetic anisotropy, continued from the converged state (7 atoms, 500 k-points, 4,000-point k-mesh for the non-self-consistent bands, spin-polarised): 2.2 min on 4 vCPUs (Intel Xeon).", "Together these used 10 vCPU-minutes."]}}